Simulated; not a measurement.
{"formula": "MgSi2B12", "space_group": "Pnma", "property": "orbital make-up of the electronic states", "method": {"name": "r²SCAN, with Löwdin's projections of the states", "program": "our DFT code", "known_error": "In our tests on 61 crystals, our DFT code and VASP agreed within 0.05 eV on a centre and 1 point on a share nine times in ten, but another choice of orbitals often changes a share by 10 to 60% of itself, and typically moves a centre by 0.1 eV, or by 0.3 for an early metal's d and 0.7 for a metal's p."}, "notes": ["Our DFT code projects the states on free atoms' orbitals, made orthogonal by Löwdin's method, and our own script averages over energy, so counts and shares are approximate.", "A shell's centre is the mean energy of the middle 80% of its filled states, over all its element's atoms, and its marks are the means around their 10% and 90% points. Its count includes its share of the bonds, so a formally empty shell has one too.", "Energies are from the valence-band top, and states are counted down to −17 eV. A shell may have gaps between its marks, so its centre is a mean and needn't be a level. Weight in a distant band can pull a mark far out, and the centre too.", "The shares of the highest filled and the lowest empty state are means over any states that are degenerate with them. Those within 0.3 eV can differ, since a flatter band nearby can outweigh that state.", "The rest of the states lies in shells that aren't named, such as most elements' outer s, or in no orbital, as between the atoms. Most metals' empty p shells aren't projected on, so their neighbours' counts and shares take in part of that weight.", "The remaining notes are on the crystal's structure and ground state.", "The gap in r²SCAN is typically 20 to 30% too narrow, by our tests."], "structure": {"cell": {"a": 11.003, "b": 6.113, "c": 8.377}, "sites": [["Mg", "4c", 0.0709, 0.25, 0.1589], ["Si", "4c", 0.0817, 0.25, 0.8679], ["Si", "4c", 0.4155, 0.25, 0.1012], ["B", "4c", 0.1007, 0.25, 0.4454], ["B", "4c", 0.1534, 0.25, 0.6487], ["B", "4c", 0.3526, 0.25, 0.3454], ["B", "4c", 0.403, 0.25, 0.5569], ["B", "8d", 0.1693, 0.5148, 0.9668], ["B", "8d", 0.1728, 0.017, 0.5301], ["B", "8d", 0.2082, 0.5919, 0.1662], ["B", "8d", 0.213, 0.091, 0.3335]], "relaxed_in": "r²SCAN", "starting_structure": "a measured one from the Crystallography Open Database"}, "values": {"filled_shells": {"Si 3p": {"electrons_per_atom": 2.6, "centre_eV": -2.69, "lower_mark_eV": -7.8, "upper_mark_eV": -0.6}, "B 2p": {"electrons_per_atom": 2.5, "centre_eV": -4.78, "lower_mark_eV": -10.8, "upper_mark_eV": -1.2}}, "shares_within_0.3_eV_of_the_valence_band_top_percent": {"B 2p": 62, "Si 3p": 34, "the rest": 3}, "shares_within_0.3_eV_of_the_conduction_band_bottom_percent": {"B 2p": 73, "Si 3p": 6, "the rest": 21}, "shares_of_the_highest_filled_state_percent": {"B 2p": 62, "Si 3p": 36, "the rest": 2}, "shares_of_the_lowest_empty_state_percent": {"B 2p": 75, "Si 3p": 5, "the rest": 20}}, "ground_state": {"method": "r²SCAN", "program": "our DFT code", "energy_above_hull_meV_per_atom": 0, "magnetic_order": "none"}, "run_times": {"this_property": ["Our DFT code, r²SCAN single point with density of states (60 atoms, 36 k-points, 315-point k-mesh for the density of states): 70 s on 16 vCPUs (AMD EPYC)."]}}